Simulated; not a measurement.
{"formula": "Ni2Pd", "space_group": "Immm", "property": "phonon spectrum", "method": {"name": "harmonic phonons by finite displacements in r²SCAN", "program": "The DFT code for the forces and phonopy 4.13 for the interpolation, with our own scripts for the force constants and sums"}, "notes": ["The force constants are from frozen waves at 18 distinct wavevectors, on a superlattice that is at least 10 Å across.", "The electrons are smeared by 0.15 eV, which weakens any anomaly that comes from the Fermi surface.", "The zone's boundary is listed only where a wave doubles the cell.", "The k-points can move a metal's low modes far: in our tests a denser mesh raised one by half in one metal, and made a large imaginary one real in another.", "The spectrum is that of this magnetic state, and weak moments that the real metal lacks could hide an instability.", "The dispersion's lines are in the reciprocal axes of the conventional cell, and run from Γ up to the wave that doubles the primitive cell. A point with * is interpolated, which is least sure for the lowest branches, and can make a real mode imaginary.", "r²SCAN can invent an imaginary mode in a magnetic metal: in our test it gave a stable ferromagnet (hcp Co) a large one, in two programs.", "A negative frequency is an imaginary one.", "Wavevectors q are in the reciprocal axes of the conventional cell.", "The remaining notes are on the crystal's structure and ground state.", "r²SCAN can give a metal moments that are too large, or that the real one lacks, and can choose the wrong order."], "caution": "Some of these results are doubtful; see the notes after them.", "values": {"has_imaginary_modes": null, "most_imaginary_frequency_cm-1": null, "most_imaginary_at": null, "highest_frequency_cm-1": null, "optical_frequencies_at_gamma_cm-1": null, "frequencies_at_zone_boundary_cm-1": null, "dispersion_cm-1": null, "density_of_states": null, "mean_frequency_cm-1": null, "zero_point_energy_meV_per_atom": null, "vibrational_entropy_J_per_K_mol_atoms": null, "isochoric_heat_capacity_J_per_K_mol_atoms": null}, "structure": {"cell": {"a": 2.626, "b": 3.529, "c": 7.862}, "sites": [["Ni", "4i", 0, 0, 0.3257], ["Pd", "2a", 0, 0, 0]], "relaxed_in": "r²SCAN", "starting_structure": "a calculated one from the Alexandria database"}, "ground_state": {"method": "r²SCAN", "program": "dft", "energy_above_hull_meV_per_atom": 55, "magnetic_order": "ferromagnetic"}, "notes_on_the_results": {"notes": ["Harmonic force constants are symmetric, but those from this crystal's frozen waves depart from that by up to 2.1 eV/Å², where under 0.01 is usual. So the waves' forces are unsound, perhaps because the electrons didn't keep one state as the atoms moved, and they don't show whether the crystal would distort. None of the spectrum's numbers counts as a value.", "The imaginary modes weren't calculated again with more k-points, although too few can make one where the bands are steep.", "There are imaginary modes at 3 of the 18 wavevectors that were calculated. The lowest calculated mode is 228i cm⁻¹ at q = (1/2, 0, 0). It has 100% of its kinetic energy on Ni, and moves the atoms mostly along b. Ni moves furthest.", "The sums over the modes don't count as values, since they need every mode to be real. With every imaginary mode, which is 3.1% of all, taken as a real one of the same size, the sums over the zone give a mean frequency of 171 cm⁻¹, a zero-point energy of 31.8 meV per atom, and at 298 K an entropy of 32.3 and a heat capacity of 23.4 J/(K·mol of atoms).", "The forces are those of its calculated ferromagnetic order at 0 K.", "The remaining notes are on the crystal's structure and ground state.", "Another structure of this formula, one from Alexandria in space group I4/mmm, lies 9 meV per atom below the crystal."], "on_the_method": {"known_error": "This calculation's forces are unsound, so the errors that the method had in our tests don't apply to it."}}, "run_times": {"this_property": ["r²SCAN single point (3 atoms, 4,096 k-points, spin-polarised): 67 s on 4 vCPUs (Intel Xeon).", "r²SCAN single point, 60 runs (spin-polarised): from 75 s (3 atoms, 4,096 k-points) to 30 min (12 atoms, 1,024 k-points) on 16 vCPUs (Intel Xeon), summing to 7.4 h.", "phonopy, phonon spectrum and thermal properties from given force constants (3 atoms): 2 s on 4 vCPUs (AMD EPYC).", "phonopy, phonon density of states from given force constants (3 atoms): 2 s on 4 vCPUs (AMD EPYC).", "phonopy, phonon dispersion from given force constants (3 atoms): 2 s on 4 vCPUs (AMD EPYC).", "Together these used 118 vCPU-hours."]}}